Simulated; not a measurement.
{"formula": "FeIr2", "space_group": "Cm", "property": "magnetic ground state among collinear orders", "method": {"name": "r²SCAN", "program": "dft", "known_error": "On metals of V to Ni other than oxides and halides in our tests, it told rightly whether a magnet has a net moment or is an antiferromagnet in 82 of 96, made strong magnets' net moments 14% too large on average, and gave moments to 13 of 22 that have no magnetic order. Its competing phases and elements may have used any of our builds. Put on one zero, their energies agreed within 0.13 meV per atom in nine of ten, but about one magnetic run in fifty ended in another state."}, "notes": ["The moments are spins alone, and a site's is that within a sphere whose radius is about 0.4 of its atom's shortest bond.", "A label such as Fe1 counts that element's sites, in the structure's order.", "The values with spin–orbit coupling rest on a further run, with no atom moved and the spins started along c. All the others leave it out.", "r²SCAN puts the magnetic metals Cr, Fe and Co too low in energy beside many of their compounds, so one that has been made can seem unstable, most of all where that element is among its competing phases.", "Plain r²SCAN's moments in the antiferromagnetic metals that we tested were about right where the measured ones are large, but 1 to 2 μB too high where those are about 2 μB or less. Plain r²SCAN also gives moments, small or large, to many metals that have no magnetic order."], "caution": "Some of these results are doubtful; see the notes after them.", "structure": {"cell": {"a": 9.772, "b": 2.71, "c": 6.382, "beta": 104.5}, "sites": [["Fe", "2a", 0, 0, 0], ["Fe", "2a", 0.3303, 0, 0.6766], ["Ir", "2a", 0.0527, 0, 0.6213], ["Ir", "2a", 0.3876, 0, 0.2829], ["Ir", "2a", 0.6657, 0, 0.3398], ["Ir", "2a", 0.7245, 0, 0.9485]], "relaxed_in": "r²SCAN", "starting_structure": "a calculated one from the Alexandria database"}, "values": {"magnetic_order": "antiferromagnetic", "kind_of_order_is_decided_in_this_method": true, "net_moment_μB_per_formula_unit": 0.0, "site_moments_μB": {"Fe1": [3.17, -3.17], "Fe2": [3.12, -3.12], "Ir1": [0.14, -0.14], "Ir2": [0.1, -0.1], "Ir3": [0.05, -0.05], "Ir4": [0.09, -0.09]}, "with_spin_orbit": {"sizes_of_spin_moments_μB": {"Fe": 3.13, "Ir": 0.1}}, "without_it_on_the_same_k_points": {"sizes_of_spin_moments_μB": {"Fe": 3.14, "Ir": 0.1}}, "list_of_orders": [{"order": "spins opposed in none of the Fe1–Fe2 pairs at 2.61 Å, all at 4.31 Å and none at 4.78 Å", "energy_meV_per_magnetic_atom": -96}, {"order": "the ground state's order (spins opposed in none of the Fe1–Fe2 pairs at 2.61 Å, all at 4.31 Å and all at 4.78 Å)", "energy_meV_per_magnetic_atom": -93}, {"order": "spins opposed in none of the Fe1–Fe2 pairs at 2.61 Å, none at 4.31 Å and all at 4.78 Å", "energy_meV_per_magnetic_atom": -58}, {"order": "spins opposed in all of the Fe1–Fe2 pairs at 2.61 Å, none at 4.31 Å and all at 4.78 Å", "energy_meV_per_magnetic_atom": -3.2}, {"order": "parallel spins", "energy_meV_per_magnetic_atom": 0}]}, "ground_state": {"method": "r²SCAN", "program": "dft", "energy_above_hull_meV_per_atom": 36}, "notes_on_the_results": {"notes": ["By their coarse meshes of k-points, the list's energies can be several meV off.", "Spins are parallel out to 2.71 Å, and opposed in all of the Fe1–Fe2 pairs at 4.24 Å and in none at 4.67 Å. The spins form (100) layers 1.6 to 3.1 Å apart, two up and two down.", "This is the lowest state found from 13 collinear starts. The list's distances and energies, per Fe, are from rougher runs with fewer k-points, on the structure relaxed from parallel spins. With the two compared states relaxed and with the full k-points, this state lies 108 meV per Fe below parallel spins. The order that is lowest in the list ends 0.2 meV per Fe above this one. The list leaves out further states, from +24 up."]}}